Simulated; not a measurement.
{"formula": "SnCl4·3H2O", "space_group": "P2_1/c", "property": "relaxed structure and formation energy", "method": {"name": "r²SCAN+rVV10", "program": "dft", "known_error": "On molecular and organic crystals with hydrogen in our tests, none with a Hubbard U, it put 14 formation energies 0.1 eV per atom below their measured enthalpies, and made volumes 5% too small, on average. Its competing phases and elements may have used any of our builds. Put on one zero, their energies agreed within 0.13 meV per atom in nine of ten, but about one magnetic run in fifty ended in another state."}, "notes": ["The values with spin–orbit coupling rest on a further run, with no atom moved. All the others leave it out.", "The hull is built from a list of measured and predicted phases of these elements, in the same method. Most of those were relaxed by a learned potential and then loosely by DFT, which in a few left the potential's cell as it was.", "The formation energy leaves out zero-point energy, which matters with so much hydrogen.", "The cohesive energy is relative to free atoms, and not to free molecules.", "A label such as O1 counts that element's sites, in the structure's order.", "Our list of phases has no other structure of this formula, so none was compared.", "In a crystal of molecules, the gap in r²SCAN+rVV10 was typically 35 to 45% narrower than by G₀W₀ in our tests."], "structure": {"cell": {"a": 6.247, "b": 10.924, "c": 11.774, "beta": 90.25}, "sites": [["Sn", "4e", 0.123, 0.2433, 0.3397], ["O", "4e", 0.0273, 0.6227, 0.7669], ["O", "4e", 0.0405, 0.6587, 0.5266], ["O", "4e", 0.3161, 0.7075, 0.9122], ["H", "4e", 0.0594, 0.1367, 0.0346], ["H", "4e", 0.055, 0.0523, 0.7066], ["H", "4e", 0.1397, 0.6461, 0.8232], ["H", "4e", 0.1582, 0.7062, 0.4894], ["H", "4e", 0.3986, 0.652, 0.9601], ["H", "4e", 0.4235, 0.7555, 0.8719], ["Cl", "4e", 0.2066, 0.6331, 0.1857], ["Cl", "4e", 0.2544, 0.0936, 0.4736], ["Cl", "4e", 0.2814, 0.1399, 0.1776], ["Cl", "4e", 0.4029, 0.1144, 0.865]], "relaxed_in": "r²SCAN+rVV10", "before_relaxation": {"source": "a measured one from the Crystallography Open Database", "space_group": "P2_1/c", "cell": {"a": 6.362, "b": 11.071, "c": 11.895, "beta": 90.22}, "sites": [["Sn", "4e", 0.1314, 0.2353, 0.3365], ["O", "4e", 0.0134, 0.6328, 0.7697], ["O", "4e", 0.0277, 0.6665, 0.5309], ["O", "4e", 0.3115, 0.7091, 0.9126], ["H", "4e", 0.05, 0.15, 0.025], ["H", "4e", 0.054, 0.075, 0.703], ["H", "4e", 0.082, 0.647, 0.827], ["H", "4e", 0.103, 0.711, 0.492], ["H", "4e", 0.376, 0.661, 0.954], ["H", "4e", 0.384, 0.742, 0.862], ["Cl", "4e", 0.1921, 0.6305, 0.1865], ["Cl", "4e", 0.2609, 0.0927, 0.4697], ["Cl", "4e", 0.2837, 0.1347, 0.1776], ["Cl", "4e", 0.4004, 0.1228, 0.8599]]}}, "values": {"formation_energy_eV_per_atom": -1.162, "energy_above_hull_meV_per_atom": 0, "cohesive_energy_eV_per_atom": 3.4, "band_gap_eV": 3.96, "gap_is_direct": false, "least_direct_gap_eV": 3.98, "density_g_per_cm3": 2.6, "volume_Å3_per_atom": 14.35, "magnetic_order": "none", "formation_energy_with_spin_orbit_eV_per_atom": -1.161, "band_gap_with_spin_orbit_eV": 3.96, "least_direct_gap_with_spin_orbit_eV": 3.97, "dimensions_of_bonding": 0, "is_polar": false, "nearest_neighbours_Å": {"O–H": 0.97, "Sn–O": 2.14, "H–Cl": 2.18, "Sn–Cl": 2.36}, "neighbours": {"Sn": "2 O at 2.14 and 2.16 Å and 4 Cl at 2.36 to 2.43 Å [SnO₂Cl₄ octahedron, angles 83 to 97°]", "O1 and O2": "2 H at 0.98 to 1.00 Å (106 to 111° apart) and 1 Sn at 2.14 to 2.16 Å", "O3": "2 H at 0.97 and 0.98 Å (105° apart)", "H1, H2 and H6": "1 O at 0.98 Å, facing 1 Cl at 2.18 to 2.25 Å (O–H···Cl 165°)", "H3 and H4": "1 O at 1.00 Å, facing 1 O at 1.64 to 1.66 Å (O–H···O 169 to 171°)", "H5": "1 O at 0.97 Å, facing 1 Cl at 2.39 Å (O–H···Cl 146°)", "Cl1, Cl2 and Cl3": "1 H at 2.18 to 2.39 Å (bonded to another atom) and 1 Sn at 2.40 to 2.43 Å", "Cl4": "1 Sn at 2.36 Å"}, "lowest_mixture_of_other_formulas": [{"formula": "SnCl4·4H2O", "space_group": "Cc", "share_of_atoms": 0.607, "formation_energy_eV_per_atom": -1.151, "structure_is_from": "OQMD"}, {"formula": "SnCl4·2H2O", "space_group": "Pbcn", "share_of_atoms": 0.393, "formation_energy_eV_per_atom": -1.171, "structure_is_from": "OQMD"}], "energy_above_that_mixture_meV_per_atom": -3}, "measured": ["Measured at 150 K: a = 6.362 Å, b = 11.071 Å, c = 11.895 Å and β = 90.22° (Genge et al., Acta Crystallographica C, 2004; COD 2013998). The relaxed volume is 4.1% smaller. In the measured cell, the relaxed fractional coordinates put every atom but H within 0.15 Å of its measured place, and every H within 0.37 Å. A measured place of H is often rough, above all where it was found with X-rays, which hardly see H and put it too near the atom that it is bonded to.", "Measured: volume 14.96 Å³/atom (150 K, diffraction)."], "notes_on_the_results": {"notes": ["DFT reaches this structure both by itself and after a learned potential has taken the relaxation's first steps. No distortion of lower symmetry was looked for, except any that an order of spins or orbitals brings, so the crystal may be unstable against one.", "The strongest bonds, judged by their lengths, form separate SnO₂H₄Cl₄ and H₂O groups, and the shortest contact between those is O–H at 1.64 Å. Between atoms other than H it is O–O at 2.63 Å.", "The formation energy is relative to grey Sn, O₂ molecules, H₂ molecules and Cl₂ molecules.", "The relaxed crystal is itself among the listed phases, one from the Materials Project, and the Materials Project or the COD lists a sample in its space group.", "No moments survive from a start with parallel spins.", "The band gap is indirect, from the zone-boundary point k = (0.5, 0.5, 0) to Γ. The least direct gap lies at Γ. Here k is in the reciprocal axes of the conventional cell."]}, "run_times": {"relaxation_and_ground_state": ["The learned potential PET-MAD, first guess at the structure, which DFT may not use (56 atoms): 18 s on 4 vCPUs (Intel Xeon).", "r²SCAN+rVV10 single point, 3 runs (56 atoms): from 5 s (8 k-points) to 20 s (12 k-points, spin-polarised) on 16 vCPUs, summing to 38 s.", "r²SCAN+rVV10 relaxation, 4 runs (56 atoms): from 14 s (8 k-points, 3 steps) to 37 s (54 k-points, 2 steps) on 16 vCPUs, summing to 1.8 min.", "r²SCAN+rVV10 single point with band energies, 3 runs (56 atoms, 12 k-points): from 13 s (bands at 15 k-points) to 27 s (bands at 60 k-points) on 16 vCPUs (AMD EPYC), summing to 60 s.", "r²SCAN+rVV10+SOC single point with band energies (56 atoms, 8 k-points, bands at 15 k-points): 35 s on 16 vCPUs (AMD EPYC).", "Together these used 65 vCPU-minutes."]}}